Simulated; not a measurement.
{"material": "amorphous SiO₂/largely crystalline HfO₂ with an oxide layer of 50% Pb and 50% Ti", "family": "dipole layers between amorphous silica and largely crystalline hafnia", "design": {"dopant": "Ti", "codopant": "Pb", "share": 50}, "added_cations_1e14_per_cm2": {"Pb": 3.63, "Ti": 3.63}, "method": "Learned potentials made this structure. NEP89 quenched the two films, and PET-MAD relaxed them, and then, with every mass set to 25 u, melted the middle of the stack at 5000 K, held it at 3200 K for 4.5 ps, cooled it to 1400 K in 9 ps and then to 100 K, and relaxed it. r²SCAN at 500 eV (PAW, Γ point, dipole correction) then relaxed it for up to 12 steps, towards 0.12 eV/Å. Atoms tagged 0 stayed where the potentials put them, and those tagged 2 moved as one body. The undoped stacks' and crystalline oxides' values were calculated beforehand in the DFT code, with the same PAW files. A threshold shift is the vacuum step of a blank, which is the same stack with a layer of HfO₂, less this stack's.", "check_against_measurements": "This method missed its check: for six elements, differences between mean shifts were 0.32 V off, where 0.25 was allowed and predicting no change gives 0.44. That supports a large change's direction, and not its size. The other quantities are unchecked. No measured shift was compared for Pb. Measured with Ti alone, in other stacks: about +0.25 V for 1 nm of its oxide (Maeng et al., Applied Physics Letters 96, 082905, 2010).", "limits": "There is no silicon channel, gate metal or fixed charge, and the layer was put at the interface by hand. The potentials have no explicit long-range electrostatics. PET-MAD's energies favour large dipoles more than r²SCAN's do, so it probably exaggerates differences between layers. The slab's free faces can set its gap. The melt's height is fixed by an assumed volume for each oxide, which the added thickness mostly repeats.", "note": "This is one small glass. Its step scatters from glass to glass by 0.6 to 1.2 V, depending on the layer, so only the mean of many is a prediction. A state's shares are as the DFT code divides it among the atoms, and another division would give other shares.", "zero_of_the_shifts": "The blank only adds HfO₂ to HfO₂, which should shift nothing, yet its vacuum step lies 0.26 ± 0.05 V from that of the stack with no layer, for an unknown cause. So the zero of these shifts is unsure by about that much, and those from the blank were mostly more negative than the measured ones.", "threshold_shift_of_all_cells_V": {"mean": -0.456, "standard_error": 0.061, "cells": 127, "mean_from_the_stack_with_no_layer": -0.196}, "r2SCAN": {"vacuum_step_hafnia_less_silica_eV": 0.026, "slab_gap_eV": 3.735, "highest_filled_state_shares": {"Si": 0.01, "O": 0.78, "Hf": 0.02, "Pb": 0.17, "Ti": 0.03}, "lowest_empty_state_shares": {"Si": 0.01, "O": 0.33, "Hf": 0.05, "Pb": 0.31, "Ti": 0.3}, "threshold_shift_V": -1.938, "largest_force_left_eV_per_angstrom": 0.086, "dopants": {"Pb": {"effective_coordination_number": 3.68, "oxygen_bond_angstrom": 2.383, "share_of_its_oxygens_on_Si": 0.2, "share_of_its_oxygens_on_Hf": 0.67}, "Ti": {"effective_coordination_number": 3.9, "oxygen_bond_angstrom": 1.83, "share_of_its_oxygens_on_Si": 0.31, "share_of_its_oxygens_on_Hf": 0.5}}, "Si_O_Si_bridges": 44, "oxygens_on_one_Si": 7, "O_O_bonds": 0}, "structure_from_the_learned_potentials": {"cell_angstrom": [10.5, 10.5, 29.0], "elements": "Si Si O O O O Si Si O Si Si Si O O Si O O O O O Si Si Si O Si Si O O Si Si O Si O O O O O Si Si O O O O O O O O O O O Si O Si O O O Si O O O Si O O O O O O O O Si Si O O O O O O O O Hf Hf O Hf Hf O O Hf O O Hf Hf O O O Hf O O O O O O O Hf O O Hf Hf Hf Hf O O Hf Hf O O O Hf Hf O O O O O O Hf O O Hf Hf O O O O Hf O O Hf O O O Hf O Hf O Pb Pb O O Ti O Ti O O Pb O O O O Ti Ti O O O Pb", "tags": "01010001011101111101010101100000111011110001101110110101101000011001101012222211222222211221121212121111111222211221222111212212121221111122111111111111111111111111", "positions_angstrom": [[0.085, 1.847, 6.174], [1.11, 8.191, 9.239], [5.733, 1.923, 8.836], [1.465, 2.788, 11.416], [9.48, 2.924, 5.543], [9.494, 8.159, 6.114], [8.336, 3.964, 6.17], [2.331, 8.427, 12.083], [6.788, 7.422, 5.884], [2.989, 3.437, 11.225], [6.814, 1.377, 9.92], [7.629, 9.309, 11.362], [6.843, 3.628, 5.595], [3.861, 7.864, 11.829], [5.053, 7.442, 10.914], [2.784, 5.04, 11.454], [5.549, 5.888, 10.947], [1.557, 7.137, 12.688], [8.656, 5.58, 6.065], [6.606, 7.881, 11.603], [0.212, 9.227, 6.465], [10.487, 3.559, 11.426], [4.4, 2.756, 8.441], [9.112, 3.049, 12.213], [8.275, 7.118, 6.546], [8.913, 7.286, 9.552], [1.604, 8.843, 10.655], [4.267, 8.167, 5.102], [3.259, 9.254, 5.853], [3.869, 7.798, 8.221], [1.657, 8.867, 5.742], [5.261, 3.991, 5.856], [8.706, 4.136, 14.589], [8.239, 6.083, 10.401], [2.49, 5.039, 14.04], [4.216, 2.88, 5.231], [2.529, 9.555, 13.171], [5.498, 2.1, 12.63], [7.071, 6.118, 11.471], [3.55, 3.23, 9.717], [1.594, 2.156, 5.625], [10.28, 0.24, 5.978], [2.362, 7.375, 8.649], [4.894, 8.031, 9.451], [2.376, 9.624, 16.075], [8.092, 7.309, 8.166], [8.315, 1.638, 9.356], [4.112, 2.887, 12.253], [6.405, 2.123, 11.27], [3.715, 9.208, 7.423], [8.02, 3.754, 13.222], [8.766, 8.644, 10.43], [5.203, 6.975, 5.782], [7.443, 5.216, 12.687], [8.313, 3.641, 7.75], [8.156, 9.868, 12.762], [8.649, 9.342, 14.306], [0.012, 2.103, 7.775], [10.485, 7.034, 9.436], [4.516, 6.73, 7.221], [3.172, 1.799, 5.902], [5.078, 5.465, 5.156], [3.427, 1.845, 7.513], [0.325, 4.936, 12.233], [10.01, 3.591, 9.86], [3.462, 0.288, 5.345], [4.916, 3.97, 7.468], [8.497, 7.744, 14.255], [6.774, 10.29, 10.406], [9.313, 2.744, 8.644], [1.8, 5.521, 12.681], [0.502, 9.185, 8.083], [0.264, 2.609, 19.993], [4.178, 4.346, 22.085], [1.702, 2.59, 23.842], [4.511, 6.095, 23.896], [9.761, 2.588, 23.897], [1.702, 6.093, 23.843], [5.03, 8.01, 18.15], [9.192, 6.162, 18.618], [3.068, 9.592, 22.369], [6.951, 9.594, 23.841], [5.656, 7.841, 23.471], [0.404, 4.338, 23.472], [4.178, 0.843, 22.086], [1.651, 7.843, 21.884], [0.404, 7.839, 23.471], [2.54, 0.993, 18.082], [0.187, 9.576, 20.116], [0.407, 0.838, 23.472], [8.319, 9.591, 22.369], [10.292, 0.764, 18.316], [10.161, 9.741, 14.751], [9.431, 0.84, 22.084], [3.921, 2.622, 18.431], [6.901, 7.839, 21.884], [5.472, 9.615, 20.193], [1.702, 9.591, 23.842], [0.245, 6.154, 19.971], [6.952, 6.094, 23.844], [7.616, 9.868, 15.484], [2.713, 9.631, 20.024], [6.518, 4.368, 19.783], [5.126, 4.393, 18.209], [5.418, 2.579, 19.893], [1.377, 7.909, 19.755], [1.331, 4.381, 19.758], [3.067, 6.095, 22.37], [5.654, 0.841, 23.472], [4.51, 9.592, 23.896], [6.949, 2.591, 23.841], [3.651, 9.611, 17.734], [9.205, 9.565, 18.71], [9.762, 6.089, 23.894], [1.651, 4.342, 21.886], [5.081, 0.759, 18.137], [8.318, 2.589, 22.37], [8.318, 6.09, 22.369], [4.508, 2.595, 23.898], [7.973, 6.1, 20.24], [2.774, 2.614, 20.165], [9.045, 6.026, 16.561], [9.428, 4.337, 22.086], [7.948, 2.497, 20.222], [3.068, 2.594, 22.369], [6.901, 0.841, 21.885], [9.236, 2.588, 16.636], [5.653, 4.343, 23.473], [9.22, 2.594, 18.64], [6.898, 4.343, 21.886], [5.445, 6.157, 19.916], [1.651, 0.844, 21.884], [9.429, 7.84, 22.082], [6.429, 7.94, 19.786], [8.01, 9.582, 20.286], [2.766, 6.115, 20.167], [6.434, 0.783, 19.83], [2.748, 1.423, 14.574], [4.18, 7.844, 22.083], [9.761, 9.589, 23.896], [1.373, 0.81, 19.767], [10.291, 4.378, 18.269], [3.943, 6.22, 18.431], [2.526, 7.806, 18.101], [0.943, 7.94, 15.691], [7.171, 7.281, 15.948], [6.458, 2.012, 16.06], [10.375, 7.955, 18.152], [9.674, 4.274, 16.166], [7.832, 7.919, 18.247], [6.428, 0.422, 16.585], [7.668, 0.524, 18.159], [3.871, 3.155, 16.268], [5.985, 4.114, 16.017], [3.684, 5.962, 16.37], [6.598, 2.974, 13.516], [7.823, 4.326, 18.292], [0.908, 4.166, 15.843], [3.637, 0.018, 14.421], [2.733, 4.523, 15.875], [4.834, 10.016, 15.974], [5.102, 0.701, 13.308], [2.552, 4.362, 18.152], [0.849, 1.088, 15.875]]}, "structure_after_r2SCAN": {"cell_angstrom": [10.5, 10.5, 29.0], "elements": "Si Si O O O O Si Si O Si Si Si O O Si O O O O O Si Si Si O Si Si O O Si Si O Si O O O O O Si Si O O O O O O O O O O O Si O Si O O O Si O O O Si O O O O O O O O Si Si O O O O O O O O Hf Hf O Hf Hf O O Hf O O Hf Hf O O O Hf O O O O O O O Hf O O Hf Hf Hf Hf O O Hf Hf O O O Hf Hf O O O O O O Hf O O Hf Hf O O O O Hf O O Hf O O O Hf O Hf O Pb Pb O O Ti O Ti O O Pb O O O O Ti Ti O O O Pb", "tags": "01010001011101111101010101100000111011110001101110110101101000011001101012222211222222211221121212121111111222211221222111212212121221111122111111111111111111111111", "positions_angstrom": [[0.085, 1.847, 6.174], [1.102, 8.19, 9.229], [5.733, 1.923, 8.836], [1.438, 2.848, 11.43], [9.48, 2.924, 5.543], [9.494, 8.159, 6.114], [8.336, 3.964, 6.17], [2.235, 8.494, 12.051], [6.788, 7.422, 5.884], [2.964, 3.499, 11.219], [6.792, 1.341, 9.909], [7.531, 9.31, 11.329], [6.843, 3.628, 5.595], [3.797, 7.972, 11.851], [4.954, 7.521, 10.903], [2.705, 5.107, 11.379], [5.386, 5.958, 10.778], [1.443, 7.191, 12.568], [8.656, 5.58, 6.065], [6.52, 7.868, 11.556], [0.212, 9.227, 6.465], [10.436, 3.57, 11.383], [4.4, 2.756, 8.441], [9.084, 3.01, 12.157], [8.275, 7.118, 6.546], [8.89, 7.288, 9.573], [1.582, 8.918, 10.597], [4.267, 8.167, 5.102], [3.259, 9.254, 5.853], [3.869, 7.798, 8.221], [1.657, 8.867, 5.742], [5.261, 3.991, 5.856], [8.602, 4.433, 14.304], [8.161, 6.07, 10.346], [2.179, 5.01, 13.909], [4.216, 2.88, 5.231], [2.303, 9.62, 13.145], [5.413, 2.083, 12.646], [6.913, 6.071, 11.315], [3.544, 3.232, 9.716], [1.594, 2.156, 5.625], [10.28, 0.24, 5.978], [2.362, 7.375, 8.649], [4.837, 8.145, 9.452], [1.891, 9.895, 16.088], [8.092, 7.309, 8.166], [8.301, 1.657, 9.372], [4.111, 3.016, 12.258], [6.295, 1.989, 11.272], [3.715, 9.208, 7.423], [7.912, 3.716, 13.092], [8.731, 8.613, 10.5], [5.203, 6.975, 5.782], [7.131, 5.002, 12.41], [8.313, 3.641, 7.75], [7.89, 10.023, 12.705], [8.229, 9.559, 14.318], [0.012, 2.103, 7.775], [10.466, 7.048, 9.444], [4.516, 6.73, 7.221], [3.172, 1.799, 5.902], [5.078, 5.465, 5.156], [3.427, 1.845, 7.513], [0.178, 5.033, 12.032], [10.011, 3.611, 9.812], [3.462, 0.288, 5.345], [4.916, 3.97, 7.468], [7.964, 7.978, 14.249], [6.744, 10.228, 10.256], [9.313, 2.744, 8.644], [1.632, 5.583, 12.531], [0.502, 9.185, 8.083], [-0.623, 2.868, 19.867], [3.242, 4.633, 21.979], [0.765, 2.878, 23.737], [3.574, 6.383, 23.791], [8.824, 2.876, 23.791], [0.766, 6.38, 23.737], [4.273, 8.139, 18.002], [8.354, 6.42, 18.491], [2.131, 9.88, 22.264], [6.014, 9.882, 23.735], [4.719, 8.129, 23.365], [-0.532, 4.625, 23.366], [3.242, 1.131, 21.98], [0.714, 8.131, 21.778], [-0.533, 8.127, 23.365], [1.801, 1.253, 18.052], [-0.695, 9.853, 20.022], [-0.53, 1.126, 23.366], [7.382, 9.879, 22.264], [9.523, 1.019, 18.156], [9.727, 9.934, 14.78], [8.494, 1.128, 21.979], [3.101, 2.901, 18.367], [5.964, 8.126, 21.778], [4.544, 9.902, 19.765], [0.765, 9.878, 23.737], [-0.636, 6.429, 19.862], [6.016, 6.382, 23.738], [7.154, 10.156, 15.44], [1.844, 9.901, 19.982], [5.681, 4.65, 19.699], [4.361, 4.691, 18.103], [4.551, 2.874, 19.846], [0.515, 8.175, 19.665], [0.468, 4.641, 19.667], [2.131, 6.382, 22.264], [4.717, 1.129, 23.366], [3.573, 9.879, 23.79], [6.012, 2.878, 23.736], [3.091, 9.871, 17.843], [8.403, 9.848, 18.598], [8.825, 6.377, 23.788], [0.714, 4.63, 21.781], [4.371, 1.163, 17.962], [7.381, 2.876, 22.265], [7.382, 6.377, 22.263], [3.571, 2.883, 23.792], [7.094, 6.387, 20.104], [1.875, 2.88, 20.094], [8.211, 6.207, 16.449], [8.492, 4.625, 21.98], [7.086, 2.786, 20.103], [2.132, 2.882, 22.264], [5.964, 1.129, 21.779], [8.416, 2.942, 16.477], [4.716, 4.631, 23.367], [8.375, 2.84, 18.488], [5.962, 4.631, 21.781], [4.571, 6.423, 19.875], [0.714, 1.132, 21.779], [8.493, 8.128, 21.976], [5.602, 8.183, 19.644], [7.094, 9.876, 20.142], [1.869, 6.412, 20.09], [5.612, 1.104, 19.697], [2.368, 1.556, 14.44], [3.243, 8.131, 21.977], [8.824, 9.877, 23.79], [0.529, 1.099, 19.659], [9.493, 4.647, 18.155], [3.098, 6.443, 18.381], [1.749, 8.104, 18.06], [0.55, 8.121, 15.826], [6.438, 7.595, 15.772], [5.656, 2.247, 15.834], [9.57, 8.226, 18.036], [9.065, 4.558, 16.066], [7.024, 8.19, 18.115], [5.841, 0.702, 16.451], [6.948, 0.934, 18.074], [3.173, 3.369, 16.275], [5.365, 4.37, 16.034], [2.85, 6.276, 16.308], [6.624, 2.809, 13.504], [6.986, 4.565, 18.191], [0.337, 4.438, 15.828], [3.295, 0.168, 14.386], [2.111, 4.739, 15.759], [4.367, 10.126, 15.98], [4.838, 0.742, 13.319], [1.802, 4.633, 18.156], [0.44, 1.276, 15.773]]}, "run_times": ["melt and quench of 2 cells with the learned potential PET-MAD, 64 runs (164 atoms): 3,334 to 6,077 s each on 4 vCPUs (AMD EPYC).", "r²SCAN relaxation, 127 runs (164 atoms): 115 to 1,108 s each on 16 vCPUs (AMD EPYC, Intel Xeon).", "HSE06 single point, 4 runs (164 atoms): 477 to 693 s each on 16 vCPUs (AMD EPYC)."]}